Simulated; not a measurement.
{"material": "amorphous SiO₂/largely crystalline HfO₂ with an oxide layer of 75% Dy and 25% Tl", "family": "dipole layers between amorphous silica and largely crystalline hafnia", "design": {"dopant": "Tl", "codopant": "Dy", "share": 75}, "added_cations_1e14_per_cm2": {"Dy": 5.44, "Tl": 1.81}, "method": "Learned potentials made this structure. NEP89 quenched the two films, and PET-MAD relaxed them, and then, with every mass set to 25 u, melted the middle of the stack at 5000 K, held it at 3200 K for 4.5 ps, cooled it to 1400 K in 9 ps and then to 100 K, and relaxed it. r²SCAN in our DFT code at 500 eV (PAW, Γ point, dipole correction) then relaxed it for up to 12 steps, towards 0.12 eV/Å. Atoms tagged 0 stayed where the potentials put them, and those tagged 2 moved as one body. The undoped stacks' and crystalline oxides' values were calculated beforehand in our DFT code, with the same PAW files. A threshold shift is the vacuum step of a blank, which is the same stack with a layer of HfO₂, less this stack's. The learned potential is poor for open 4f shells, so it melted Y in place of Dy, and only the DFT relaxation tells the two apart. There Dy is trivalent, with its 4f electrons held in the core, so their levels are left out of the gap.", "check_against_measurements": "This method missed its check: for six elements, differences between mean shifts were 0.32 V off, where 0.25 was allowed and predicting no change gives 0.44. That supports a large change's direction, and not its size. The other quantities are unchecked. Measured with Dy alone, in other stacks: about −0.25 V from a 1 nm cap, of which an unknown share reached the interface (Van Elshocht et al., Journal of Vacuum Science and Technology B 27, 209, 2009). No measured shift was compared for Tl.", "limits": "There is no silicon channel, gate metal or fixed charge, and the layer was put at the interface by hand. The potentials have no explicit long-range electrostatics. PET-MAD's energies favour large dipoles more than r²SCAN's do, so it probably exaggerates differences between layers. The slab's free faces can set its gap. The melt's height is fixed by an assumed volume for each oxide, which the added thickness mostly repeats.", "note": "This is one small glass. Its step scatters from glass to glass by 0.6 to 1.2 V, depending on the layer, so only the mean of many is a prediction. A state's shares are as our DFT code divides it among the atoms, and another division would give other shares.", "caution": "Some of these results are doubtful; see the notes after them.", "zero_of_the_shifts": "The blank only adds HfO₂ to HfO₂, which should shift nothing, yet its vacuum step lies 0.26 ± 0.05 V from that of the stack with no layer, for an unknown cause. So the zero of these shifts is unsure by about that much, and those from the blank were mostly more negative than the measured ones.", "threshold_shift_of_all_cells_V": {"mean": -0.504, "standard_error": 0.078, "cells": 124, "mean_from_the_stack_with_no_layer": -0.222}, "r2SCAN": {"vacuum_step_hafnia_less_silica_eV": -1.619, "slab_gap_eV": 3.555, "highest_filled_state_shares": {"Si": 0.0, "O": 0.96, "Hf": 0.04, "Dy": 0.0, "Tl": 0.0}, "lowest_empty_state_shares": {"Si": 0.01, "O": 0.46, "Hf": 0.06, "Dy": 0.17, "Tl": 0.3}, "threshold_shift_V": 0.075, "largest_force_left_eV_per_angstrom": 0.091, "dopants": {"Dy": {"effective_coordination_number": 5.09, "oxygen_bond_angstrom": 2.251, "share_of_its_oxygens_on_Si": 0.63, "share_of_its_oxygens_on_Hf": 0.52}, "Tl": {"effective_coordination_number": 4.19, "oxygen_bond_angstrom": 2.726, "share_of_its_oxygens_on_Si": 1.0, "share_of_its_oxygens_on_Hf": 0.2}}, "Si_O_Si_bridges": 39, "oxygens_on_one_Si": 18, "O_O_bonds": 0}, "structure_from_the_learned_potentials": {"cell_angstrom": [10.5, 10.5, 29.0], "elements": "Si O Si Si Si O O O O Si O O Si O O O O O Si O O Si O O Si Si O Si O Si O O O O Si O O Si O Si O O O Si Si O Si Si Si O Si O O O Si O O O O O O O O Si O O O O O Si O O Hf O Hf O O O O O O Hf O O O Hf Hf O Hf O O Hf Hf Hf O O Hf O Hf O O Hf Hf Hf O Hf O O O Hf O O Hf Hf Hf O O O O O O Hf O O Hf O O O O O O O O O O Hf O O Hf Hf O O O O Dy Dy Dy Tl Dy O Dy O O O O Dy O O O Tl O O", "tags": "000010011100010000011100110110011101101110000110110000111001101111001000221212122212212122222111211121122122221122122121122111222221111112111111111111111111111111", "positions_angstrom": [[8.664, 9.329, 6.132], [10.185, 8.838, 6.072], [7.684, 6.596, 5.986], [7.259, 2.282, 8.412], [8.132, 8.782, 11.51], [2.057, 10.131, 6.054], [5.978, 1.662, 7.618], [0.554, 3.79, 12.28], [3.868, 1.424, 15.52], [2.772, 2.379, 8.993], [9.453, 3.037, 5.139], [3.985, 9.291, 7.529], [4.941, 5.082, 6.159], [10.15, 10.318, 9.299], [10.035, 4.465, 7.388], [1.264, 8.725, 8.117], [8.048, 9.364, 7.653], [1.68, 3.224, 8.185], [7.469, 8.053, 8.452], [2.457, 5.712, 11.157], [3.633, 7.334, 9.478], [3.247, 7.95, 13.445], [6.226, 5.941, 5.642], [8.746, 0.332, 5.522], [5.214, 4.393, 9.121], [0.164, 9.789, 16.453], [8.416, 2.32, 7.296], [9.182, 0.75, 10.178], [4.146, 3.182, 9.261], [5.539, 1.998, 6.072], [4.389, 0.881, 5.802], [1.811, 5.065, 14.186], [10.096, 7.496, 9.632], [7.77, 1.286, 9.574], [3.386, 0.126, 6.843], [2.009, 2.298, 10.462], [0.396, 4.538, 9.883], [2.026, 5.938, 6.006], [8.756, 10.317, 11.442], [3.803, 6.433, 10.812], [6.708, 3.687, 9.078], [6.88, 1.986, 5.149], [7.811, 8.13, 5.384], [4.512, 8.522, 8.83], [0.859, 4.606, 8.302], [9.931, 2.106, 10.66], [0.653, 3.163, 10.809], [1.22, 8.806, 6.496], [1.106, 3.664, 13.838], [5.052, 5.366, 10.446], [9.922, 4.499, 5.759], [8.8, 5.603, 5.364], [1.813, 5.718, 7.607], [5.887, 7.891, 8.311], [3.861, 2.201, 14.051], [10.332, 3.419, 14.777], [4.179, 7.426, 12.166], [4.932, 5.23, 7.762], [3.539, 5.602, 5.54], [1.323, 8.843, 10.846], [3.558, 9.54, 13.605], [0.9, 5.006, 5.243], [4.765, 9.598, 10.025], [0.445, 8.855, 9.481], [7.632, 8.28, 10.064], [9.164, 7.818, 12.299], [4.967, 3.49, 5.848], [1.839, 7.519, 5.753], [1.663, 7.645, 13.322], [8.409, 1.913, 5.725], [7.998, 6.759, 7.6], [3.024, 1.074, 8.086], [6.228, 5.202, 22.335], [7.34, 3.452, 22.045], [2.096, 1.069, 18.808], [10.061, 10.45, 21.847], [6.259, 6.893, 18.304], [7.671, 1.703, 23.859], [5.646, 3.506, 18.098], [4.862, 1.7, 23.811], [10.06, 3.445, 21.843], [3.564, 10.449, 23.434], [8.777, 1.574, 19.755], [2.092, 10.449, 22.042], [7.342, 10.454, 22.046], [9.608, 10.323, 19.724], [0.977, 1.699, 22.324], [8.539, 5.023, 20.092], [0.978, 8.699, 22.327], [2.42, 8.7, 23.857], [2.419, 1.702, 23.85], [8.816, 3.449, 23.432], [0.978, 5.198, 22.325], [9.72, 3.328, 19.756], [5.996, 1.802, 20.235], [8.739, 6.542, 17.936], [6.229, 8.704, 22.333], [1.286, 8.575, 16.21], [9.728, 6.684, 19.715], [3.747, 10.388, 18.119], [4.812, 10.452, 21.851], [4.813, 6.827, 19.746], [4.463, 3.292, 19.8], [8.816, 10.452, 23.434], [7.673, 5.2, 23.861], [2.08, 5.87, 18.475], [10.114, 1.7, 23.804], [4.863, 5.201, 23.81], [2.09, 6.949, 22.043], [6.226, 1.703, 22.334], [3.591, 7.438, 14.98], [6.946, 5.133, 16.336], [3.565, 6.948, 23.435], [3.562, 3.449, 23.434], [5.161, 0.063, 19.621], [10.059, 6.948, 21.843], [4.862, 8.699, 23.807], [0.887, 5.527, 16.862], [2.419, 5.199, 23.856], [8.676, 8.517, 19.831], [3.543, 1.483, 20.124], [8.818, 6.95, 23.435], [7.672, 8.706, 23.861], [0.845, 2.075, 20.063], [7.651, 8.489, 17.877], [8.87, 3.729, 17.929], [4.811, 6.95, 21.85], [10.114, 5.198, 23.8], [4.811, 3.45, 21.852], [2.091, 3.451, 22.039], [10.114, 8.695, 23.803], [6.942, 8.993, 12.624], [0.95, 7.353, 19.084], [9.498, 9.628, 17.614], [9.834, 9.862, 15.068], [4.298, 3.362, 16.622], [6.618, 10.075, 18.304], [7.34, 6.953, 22.05], [7.248, 4.95, 18.438], [1.34, 6.671, 15.251], [1.013, 10.028, 19.522], [3.456, 5.144, 19.813], [3.656, 5.169, 16.727], [5.953, 5.104, 20.16], [8.52, 8.327, 14.398], [9.327, 4.832, 16.104], [3.161, 9.886, 16.108], [0.935, 10.475, 12.712], [5.049, 9.985, 12.028], [3.016, 2.873, 18.064], [0.562, 6.764, 11.428], [3.608, 7.284, 18.226], [9.873, 6.678, 14.904], [6.991, 8.184, 15.974], [2.272, 2.493, 13.753], [5.281, 6.609, 16.311], [1.26, 0.474, 16.837], [5.584, 8.666, 20.28], [4.696, 1.535, 12.839], [6.416, 3.589, 12.742], [4.65, 3.559, 14.539], [0.651, 5.009, 19.961]]}, "structure_after_r2SCAN": {"cell_angstrom": [10.5, 10.5, 29.0], "elements": "Si O Si Si Si O O O O Si O O Si O O O O O Si O O Si O O Si Si O Si O Si O O O O Si O O Si O Si O O O Si Si O Si Si Si O Si O O O Si O O O O O O O O Si O O O O O Si O O Hf O Hf O O O O O O Hf O O O Hf Hf O Hf O O Hf Hf Hf O O Hf O Hf O O Hf Hf Hf O Hf O O O Hf O O Hf Hf Hf O O O O O O Hf O O Hf O O O O O O O O O O Hf O O Hf Hf O O O O Dy Dy Dy Tl Dy O Dy O O O O Dy O O O Tl O O", "tags": "000010011100010000011100110110011101101110000110110000111001101111001000221212122212212122222111211121122122221122122121122111222221111112111111111111111111111111", "positions_angstrom": [[8.664, 9.329, 6.132], [10.185, 8.838, 6.072], [7.684, 6.596, 5.986], [7.259, 2.282, 8.412], [8.133, 8.681, 11.532], [2.057, 10.131, 6.054], [5.978, 1.662, 7.618], [0.598, 3.663, 12.25], [3.796, 0.93, 15.409], [2.782, 2.378, 8.981], [9.453, 3.037, 5.139], [3.985, 9.291, 7.529], [4.941, 5.082, 6.159], [10.086, 10.144, 9.404], [10.035, 4.465, 7.388], [1.264, 8.725, 8.117], [8.048, 9.364, 7.653], [1.68, 3.224, 8.185], [7.469, 8.053, 8.452], [2.459, 5.569, 10.987], [3.643, 7.306, 9.444], [3.22, 7.574, 13.46], [6.226, 5.941, 5.642], [8.746, 0.332, 5.522], [5.233, 4.37, 9.096], [0.142, 9.218, 16.433], [8.416, 2.32, 7.296], [9.128, 0.649, 10.21], [4.164, 3.163, 9.25], [5.539, 1.998, 6.072], [4.389, 0.881, 5.802], [1.991, 4.643, 14.187], [10.147, 7.31, 9.543], [7.767, 1.259, 9.559], [3.386, 0.126, 6.843], [2.018, 2.233, 10.428], [0.342, 4.441, 9.874], [2.026, 5.938, 6.006], [8.618, 10.266, 11.493], [3.8, 6.33, 10.722], [6.731, 3.685, 9.068], [6.88, 1.986, 5.149], [7.811, 8.13, 5.384], [4.512, 8.522, 8.83], [0.859, 4.606, 8.302], [9.937, 1.979, 10.664], [0.643, 3.052, 10.772], [1.22, 8.806, 6.496], [1.181, 3.326, 13.762], [5.092, 5.334, 10.411], [9.922, 4.499, 5.759], [8.8, 5.603, 5.364], [1.813, 5.718, 7.607], [5.887, 7.891, 8.311], [3.836, 1.786, 13.985], [10.422, 3.008, 14.69], [4.165, 7.22, 12.134], [4.932, 5.23, 7.762], [3.539, 5.602, 5.54], [1.314, 8.638, 10.856], [3.484, 9.171, 13.661], [0.9, 5.006, 5.243], [4.766, 9.558, 10.041], [0.444, 8.708, 9.487], [7.678, 8.226, 10.058], [9.227, 7.72, 12.238], [4.967, 3.49, 5.848], [1.839, 7.519, 5.753], [1.652, 7.233, 13.311], [8.409, 1.913, 5.725], [7.998, 6.759, 7.6], [3.024, 1.074, 8.086], [6.255, 4.378, 22.287], [7.367, 2.628, 21.996], [2.129, 0.35, 18.781], [10.088, 9.626, 21.799], [6.277, 6.117, 18.253], [7.697, 0.879, 23.81], [5.71, 2.725, 18.057], [4.888, 0.876, 23.762], [10.087, 2.621, 21.795], [3.591, 9.626, 23.385], [8.824, 0.803, 19.67], [2.119, 9.625, 21.993], [7.368, 9.631, 21.997], [9.634, 9.544, 19.676], [1.003, 0.876, 22.276], [8.554, 4.235, 20.043], [1.005, 7.876, 22.278], [2.446, 7.877, 23.808], [2.446, 0.878, 23.802], [8.843, 2.626, 23.383], [1.005, 4.374, 22.277], [9.747, 2.559, 19.686], [6.023, 0.986, 20.178], [8.779, 5.792, 17.882], [6.256, 7.88, 22.285], [1.284, 8.039, 16.168], [9.755, 5.897, 19.679], [3.796, 9.692, 18.022], [4.839, 9.629, 21.802], [4.847, 6.031, 19.712], [4.504, 2.504, 19.753], [8.842, 9.628, 23.385], [7.699, 4.377, 23.813], [2.118, 5.156, 18.447], [10.14, 0.877, 23.755], [4.889, 4.377, 23.761], [2.117, 6.126, 21.995], [6.252, 0.879, 22.286], [3.631, 7.002, 14.956], [6.931, 4.426, 16.286], [3.591, 6.125, 23.387], [3.589, 2.626, 23.386], [5.174, -0.734, 19.572], [10.086, 6.125, 21.795], [4.889, 7.876, 23.758], [0.899, 5.008, 16.797], [2.446, 4.376, 23.807], [8.712, 7.727, 19.788], [3.565, 0.7, 20.107], [8.845, 6.126, 23.386], [7.699, 7.882, 23.812], [0.888, 1.339, 20.018], [7.668, 7.716, 17.863], [8.93, 3.017, 17.841], [4.838, 6.126, 21.802], [10.141, 4.374, 23.752], [4.838, 2.626, 21.803], [2.118, 2.628, 21.99], [10.141, 7.871, 23.754], [6.942, 8.701, 12.658], [0.992, 6.613, 19.157], [9.494, 8.913, 17.574], [9.804, 9.349, 15.059], [4.346, 2.707, 16.601], [6.657, 9.306, 18.289], [7.367, 6.13, 22.002], [7.264, 4.166, 18.374], [1.273, 6.181, 15.205], [1.035, 9.302, 19.442], [3.486, 4.363, 19.765], [3.69, 4.498, 16.783], [5.985, 4.292, 20.11], [8.485, 7.843, 14.36], [9.32, 4.266, 16.068], [3.14, 9.353, 16.014], [0.824, 10.169, 12.785], [5.01, 9.618, 12.081], [3.084, 2.141, 18.036], [0.54, 6.549, 11.36], [3.615, 6.581, 18.265], [9.836, 6.148, 14.797], [7.024, 7.472, 15.954], [2.284, 2.106, 13.588], [5.276, 5.943, 16.262], [1.222, -0.093, 16.826], [5.632, 7.863, 20.231], [4.692, 1.157, 12.773], [6.295, 3.18, 12.582], [4.661, 3.09, 14.531], [0.675, 4.221, 19.873]]}, "notes_on_the_results": {"known_limit": "Where our DFT code holds a lanthanide's 4f shell in the core, it uses pslibrary's PAW files with an added f projector. That projector was set by agreement with VASP, so a repeat in VASP isn't wholly independent. "}, "run_times": ["melt and quench of 2 cells with the learned potential PET-MAD, 64 runs (162 atoms): 2,609 to 7,715 s each on 4 vCPUs (AMD EPYC, Intel Xeon).", "r²SCAN relaxation in our DFT code, 124 runs (162 atoms): 99 to 851 s each on 16 vCPUs (AMD EPYC, Intel Xeon).", "HSE06 single point in our DFT code, 4 runs (162 atoms): 441 to 795 s each on 16 vCPUs (AMD EPYC, Intel Xeon)."]}